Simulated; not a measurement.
{"formula": "LaPt2Zn9", "space_group": "I4_1/amd", "property": "plasma frequency and Fermi velocity", "method": {"name": "r²SCAN", "program": "The DFT code and BoltzTraP2 26.3.1", "known_error": "In our tests on 28 metals, its plasma frequencies missed the measured ones by 13% in the median and were mostly too high, most of all in the magnets Fe and FeSn, at 1.7 and 2.6 times the measured."}, "notes": ["BoltzTraP2 interpolated the bands from 943 irreducible k-points. The sums over the Fermi surface are at 300 K, without spin–orbit coupling. The plasma frequency is Drude's, unscreened. All electrons are taken to have one mean free path λ, which isn't calculated. Correlations that make electrons heavier are left out."], "values": {"plasma_frequency_eV": 3.02, "rms_fermi_velocity_1e5_m_per_s": 3.55, "resistivity_times_mean_free_path_1e-16_ohm_m2": 21.7, "lowest_plasma_frequency_eV": 2.95, "highest_plasma_frequency_eV": 3.06, "resistivity_times_mean_free_path_along_best_axis_1e-16_ohm_m2": 20.8, "resistivity_times_mean_free_path_along_worst_axis_1e-16_ohm_m2": 22.3}, "structure": {"origin_choice": 2, "cell": {"a": 10.577, "c": 6.888}, "sites": [["La", "4a", 0, 0.75, 0.125], ["Pt", "8d", 0, 0, 0.5], ["Zn", "4b", 0, 0.25, 0.375], ["Zn", "32i", 0.1228, 0.0423, 0.1811]], "relaxed_in": "r²SCAN", "starting_structure": "a calculated one from the Alexandria database"}, "ground_state": {"method": "r²SCAN", "program": "dft", "energy_above_hull_meV_per_atom": 0, "magnetic_order": "none"}, "notes_on_the_results": {"notes": ["The plasma frequency is 3.06 eV in the ab plane and 2.95 along c, with a root mean square of 3.02. On their own k-mesh, these sums have 0.45 states per eV and atom at the Fermi level.", "The resistivity times λ is 22.3 × 10⁻¹⁶ Ω m² in the ab plane and 20.8 along c, with a harmonic mean of 21.7."]}, "run_times": {"this_property": ["r²SCAN single point with band energies, 9 runs (24 atoms, 160 k-points): from 13 s (bands at 36 k-points) to 2.3 min (bands at 943 k-points) on 16 vCPUs (AMD EPYC), summing to 9.4 min.", "BoltzTraP2, band interpolation and Boltzmann transport, 5 runs (24 atoms, 10 bands): from 3 s (36 irreducible k-points) to 12 s (943 irreducible k-points) on 4 vCPUs (AMD EPYC), summing to 31 s.", "Together these used 2.6 vCPU-hours."]}}